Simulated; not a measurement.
{"material": "amorphous Ta₀.₉Zn₀.₁O₂.₃₅ on 4H-SiC", "family": "amorphous insulators on GaN and silicon carbide", "design": {"channel": "4H-SiC", "host": "Ta", "guest": "Zn", "share": 0.1, "nitrogen": 0}, "what": "one periodic stack of amorphous Ta₀.₉Zn₀.₁O₂.₃₅ and 4H-SiC(0001), with two interfaces", "formula": "Ta26Zn3C120H24O80Si120", "method": "Quenched from the melt with the learned potential PET-MAD, and partly relaxed in r²SCAN with the channel's inner planes held. The barriers use this stack's line-up, HSE06 edges for the channel, and dielectric-dependent PBE0 edges for the vibrating glass. The channel is two mirrored halves, whose backs are capped with hydrogen and face each other across a gap.", "check_against_measurements": {"summary": "Barriers for holes were compared with 18 photoemission values from three groups, mostly of simple oxides on GaN. A change of insulator within one group's values was 0.63 eV off, against 1.03 eV for predicting no change, but among the metal oxides alone it was hardly better than predicting no change. Barriers for electrons failed the same check (1.6 eV off, no better than no change), and oxynitrides, the interface's own dipole and the other properties are unchecked.", "properties": {"barrier for holes": {"bar": "missed, with an error in a change of 0.63 eV, where 0.5 was allowed and predicting no change gives 1.03", "least_change_taken_as_resolved": "0.65 eV"}}, "failed": {"barrier for electrons": "an error in a change of 1.63 eV, against a bar of 0.50 and 1.60 for predicting no change"}}, "known_limit": "Against 12 measured cases on GaN and SiC, ten of this method's conduction edges were within about 0.8 eV, as often high as low. MgO's was about 3 eV too low, and that of an oxide of Al and Ti 1.5 eV too high. So a change in the barrier for electrons between insulators was no better than predicting none.", "caveats": ["By our own rule, a cell is partly crystallised if its cations' strongest Bragg peak is over half a perfect crystal's. Glassy ones have 0.15 to 0.4 of it, and some lie between.", "The hybrid's gaps of these glasses can miss those of real films by about 2 eV either way. Silica's is 9.9 eV against a measured 8.9 (Afanas'ev and Stesmans, 2000), and MgO's barriers on GaN are 2.3 eV for holes and 0.1 for electrons, against a measured 1.2 and 2.8 (Supardan and colleagues, 2019)."], "quench_ps": 13.8, "partly_crystallised": false, "strongest_bragg_peak_of_the_cations": 0.243, "barriers_ev": {"electrons": -0.371, "holes": 2.726}, "r2scan_gap_at_one_k_point_ev": 1.622, "largest_force_left_ev_angstrom": 0.267, "structure_from_learned_potential": {"lattice_angstrom": [[9.228, 5.328, 0.0], [-9.228, 5.328, 0.0], [0.0, 0.0, 47.646]], "sites_fractional": [["Si", 0.0037, 0.5075, 0.5768], ["Si", 0.1691, 0.8363, 0.5757], ["Si", 0.0053, 0.0057, 0.577], ["Si", 0.1763, 0.3408, 0.5769], ["Si", 0.3414, 0.6715, 0.5754], ["Si", 0.3333, 0.1658, 0.576], ["Si", 0.5029, 0.5017, 0.571], ["Si", 0.6725, 0.8371, 0.5758], ["Si", 0.5056, 0.0056, 0.5774], ["Si", 0.6669, 0.339, 0.5748], ["Si", 0.8345, 0.6692, 0.5746], ["Si", 0.8348, 0.1722, 0.5772], ["C", 0.1716, 0.6704, 0.563], ["C", 0.3357, 0.0011, 0.5628], ["C", 0.1697, 0.1713, 0.5628], ["C", 0.3364, 0.5043, 0.5609], ["C", 0.5049, 0.8385, 0.5627], ["C", 0.499, 0.3317, 0.5611], ["C", 0.6706, 0.6701, 0.561], ["C", 0.8388, 0.0063, 0.5631], ["C", 0.6695, 0.1726, 0.5625], ["C", 0.8362, 0.5033, 0.562], ["C", 0.0021, 0.8368, 0.5626], ["C", 0.0055, 0.3394, 0.5646], ["Si", 0.1676, 0.6673, 0.5229], ["Si", 0.3338, 0.0, 0.523], ["Si", 0.1668, 0.1675, 0.5229], ["Si", 0.3331, 0.5006, 0.5219], ["Si", 0.5008, 0.8346, 0.523], ["Si", 0.4993, 0.3318, 0.5219], ["Si", 0.6678, 0.6679, 0.5218], ["Si", 0.8345, 0.0015, 0.5232], ["Si", 0.667, 0.1674, 0.5229], ["Si", 0.834, 0.5002, 0.5224], ["Si", 0.0003, 0.8343, 0.5227], ["Si", 0.0008, 0.3343, 0.5236], ["C", 0.1667, 0.5, 0.5092], ["C", 0.3333, 0.8333, 0.5092], ["C", 0.1667, 1.0, 0.5092], ["C", 0.3333, 0.3333, 0.5092], ["C", 0.5, 0.6667, 0.5092], ["C", 0.5, 0.1667, 0.5092], ["C", 0.6667, 0.5, 0.5092], ["C", 0.8333, 0.8333, 0.5092], ["C", 0.6667, 1.0, 0.5092], ["C", 0.8333, 0.3333, 0.5092], ["C", 0.0, 0.6667, 0.5092], ["C", 0.0, 0.1667, 0.5092], ["Si", 0.1667, 0.5, 0.4695], ["Si", 0.3333, 0.8333, 0.4695], ["Si", 0.1667, 1.0, 0.4695], ["Si", 0.3333, 0.3333, 0.4695], ["Si", 0.5, 0.6667, 0.4695], ["Si", 0.5, 0.1667, 0.4695], ["Si", 0.6667, 0.5, 0.4695], ["Si", 0.8333, 0.8333, 0.4695], ["Si", 0.6667, 1.0, 0.4695], ["Si", 0.8333, 0.3333, 0.4695], ["Si", 0.0, 0.6667, 0.4695], ["Si", 0.0, 0.1667, 0.4695], ["C", 0.1667, 0.6667, 0.4562], ["C", 0.3333, 0.0, 0.4562], ["C", 0.1667, 0.1667, 0.4562], ["C", 0.3333, 0.5, 0.4562], ["C", 0.5, 0.8333, 0.4562], ["C", 0.5, 0.3333, 0.4562], ["C", 0.6667, 0.6667, 0.4562], ["C", 0.8333, 0.0, 0.4562], ["C", 0.6667, 0.1667, 0.4562], ["C", 0.8333, 0.5, 0.4562], ["C", 0.0, 0.8333, 0.4562], ["C", 0.0, 0.3333, 0.4562], ["Si", 0.1667, 0.6667, 0.4166], ["Si", 0.3333, 0.0, 0.4166], ["Si", 0.1667, 0.1667, 0.4166], ["Si", 0.3333, 0.5, 0.4166], ["Si", 0.5, 0.8333, 0.4166], ["Si", 0.5, 0.3333, 0.4166], ["Si", 0.6667, 0.6667, 0.4166], ["Si", 0.8333, 0.0, 0.4166], ["Si", 0.6667, 0.1667, 0.4166], ["Si", 0.8333, 0.5, 0.4166], ["Si", 0.0, 0.8333, 0.4166], ["Si", 0.0, 0.3333, 0.4166], ["C", 1.0, 0.5, 0.4035], ["C", 0.1667, 0.8333, 0.4035], ["C", 0.0, 0.0, 0.4035], ["C", 0.1667, 0.3333, 0.4035], ["C", 0.3333, 0.6667, 0.4035], ["C", 0.3333, 0.1667, 0.4035], ["C", 0.5, 0.5, 0.4035], ["C", 0.6667, 0.8333, 0.4035], ["C", 0.5, 1.0, 0.4035], ["C", 0.6667, 0.3333, 0.4035], ["C", 0.8333, 0.6667, 0.4035], ["C", 0.8333, 0.1667, 0.4035], ["Si", 1.0, 0.5, 0.3638], ["Si", 0.1667, 0.8333, 0.3638], ["Si", 0.0, 0.0, 0.3638], ["Si", 0.1667, 0.3333, 0.3638], ["Si", 0.3333, 0.6667, 0.3638], ["Si", 0.3333, 0.1667, 0.3638], ["Si", 0.5, 0.5, 0.3638], ["Si", 0.6667, 0.8333, 0.3638], ["Si", 0.5, 1.0, 0.3638], ["Si", 0.6667, 0.3333, 0.3638], ["Si", 0.8333, 0.6667, 0.3638], ["Si", 0.8333, 0.1667, 0.3638], ["C", 0.1667, 0.6667, 0.3505], ["C", 0.3333, 0.0, 0.3505], ["C", 0.1667, 0.1667, 0.3505], ["C", 0.3333, 0.5, 0.3505], ["C", 0.5, 0.8333, 0.3505], ["C", 0.5, 0.3333, 0.3505], ["C", 0.6667, 0.6667, 0.3505], ["C", 0.8333, 0.0, 0.3505], ["C", 0.6667, 0.1667, 0.3505], ["C", 0.8333, 0.5, 0.3505], ["C", 0.0, 0.8333, 0.3505], ["C", 0.0, 0.3333, 0.3505], ["H", 0.1667, 0.6667, 0.3281], ["H", 0.3333, 0.0, 0.3281], ["H", 0.1667, 0.1667, 0.3281], ["H", 0.3333, 0.5, 0.3281], ["H", 0.5, 0.8333, 0.3281], ["H", 0.5, 0.3333, 0.3281], ["H", 0.6667, 0.6667, 0.3281], ["H", 0.8333, 0.0, 0.3281], ["H", 0.6667, 0.1667, 0.3281], ["H", 0.8333, 0.5, 0.3281], ["H", 0.0, 0.8333, 0.3281], ["H", 0.0, 0.3333, 0.3281], ["Si", 0.9999, 0.5007, 0.0033], ["Si", 0.1592, 0.8361, 0.9976], ["Si", 0.0043, 0.0099, 0.0015], ["Si", 0.1695, 0.3388, 0.0006], ["Si", 0.3296, 0.6687, 0.0015], ["Si", 0.3328, 0.173, 0.9999], ["Si", 0.496, 0.5082, 0.9985], ["Si", 0.6725, 0.8385, 0.9996], ["Si", 0.4979, 0.9986, 0.9974], ["Si", 0.6648, 0.3351, 0.0004], ["Si", 0.8308, 0.6654, 0.9999], ["Si", 0.8332, 0.1652, 0.9994], ["C", 0.1646, 0.6727, 0.0134], ["C", 0.3318, 0.0013, 0.0109], ["C", 0.1696, 0.173, 0.0146], ["C", 0.3321, 0.5041, 0.0143], ["C", 0.5014, 0.8359, 0.0121], ["C", 0.5, 0.3398, 0.0122], ["C", 0.6659, 0.6686, 0.0124], ["C", 0.8346, 0.0029, 0.0143], ["C", 0.664, 0.1657, 0.0117], ["C", 0.8316, 0.5002, 0.0144], ["C", 0.9967, 0.836, 0.0126], ["C", 0.9996, 0.3326, 0.0134], ["Si", 0.1665, 0.6685, 0.053], ["Si", 0.3331, 0.9999, 0.0518], ["Si", 0.1674, 0.168, 0.0533], ["Si", 0.3334, 0.5004, 0.0532], ["Si", 0.5007, 0.8343, 0.0523], ["Si", 0.4999, 0.3349, 0.0523], ["Si", 0.6664, 0.6669, 0.0524], ["Si", 0.8335, 0.0004, 0.0531], ["Si", 0.6658, 0.1659, 0.0521], ["Si", 0.8326, 0.5, 0.0534], ["Si", 0.9994, 0.8336, 0.0525], ["Si", 0.9998, 0.3324, 0.053], ["C", 0.1667, 0.5, 0.0659], ["C", 0.3333, 0.8333, 0.0659], ["C", 0.1667, 1.0, 0.0659], ["C", 0.3333, 0.3333, 0.0659], ["C", 0.5, 0.6667, 0.0659], ["C", 0.5, 0.1667, 0.0659], ["C", 0.6667, 0.5, 0.0659], ["C", 0.8333, 0.8333, 0.0659], ["C", 0.6667, 1.0, 0.0659], ["C", 0.8333, 0.3333, 0.0659], ["C", 0.0, 0.6667, 0.0659], ["C", 0.0, 0.1667, 0.0659], ["Si", 0.1667, 0.5, 0.1057], ["Si", 0.3333, 0.8333, 0.1057], ["Si", 0.1667, 1.0, 0.1057], ["Si", 0.3333, 0.3333, 0.1057], ["Si", 0.5, 0.6667, 0.1057], ["Si", 0.5, 0.1667, 0.1057], ["Si", 0.6667, 0.5, 0.1057], ["Si", 0.8333, 0.8333, 0.1057], ["Si", 0.6667, 1.0, 0.1057], ["Si", 0.8333, 0.3333, 0.1057], ["Si", 0.0, 0.6667, 0.1057], ["Si", 0.0, 0.1667, 0.1057], ["C", 0.1667, 0.6667, 0.1189], ["C", 0.3333, 0.0, 0.1189], ["C", 0.1667, 0.1667, 0.1189], ["C", 0.3333, 0.5, 0.1189], ["C", 0.5, 0.8333, 0.1189], ["C", 0.5, 0.3333, 0.1189], ["C", 0.6667, 0.6667, 0.1189], ["C", 0.8333, 0.0, 0.1189], ["C", 0.6667, 0.1667, 0.1189], ["C", 0.8333, 0.5, 0.1189], ["C", 0.0, 0.8333, 0.1189], ["C", 0.0, 0.3333, 0.1189], ["Si", 0.1667, 0.6667, 0.1585], ["Si", 0.3333, 0.0, 0.1585], ["Si", 0.1667, 0.1667, 0.1585], ["Si", 0.3333, 0.5, 0.1585], ["Si", 0.5, 0.8333, 0.1585], ["Si", 0.5, 0.3333, 0.1585], ["Si", 0.6667, 0.6667, 0.1585], ["Si", 0.8333, 0.0, 0.1585], ["Si", 0.6667, 0.1667, 0.1585], ["Si", 0.8333, 0.5, 0.1585], ["Si", 0.0, 0.8333, 0.1585], ["Si", 0.0, 0.3333, 0.1585], ["C", 1.0, 0.5, 0.1716], ["C", 0.1667, 0.8333, 0.1716], ["C", 0.0, 0.0, 0.1716], ["C", 0.1667, 0.3333, 0.1716], ["C", 0.3333, 0.6667, 0.1716], ["C", 0.3333, 0.1667, 0.1716], ["C", 0.5, 0.5, 0.1716], ["C", 0.6667, 0.8333, 0.1716], ["C", 0.5, 1.0, 0.1716], ["C", 0.6667, 0.3333, 0.1716], ["C", 0.8333, 0.6667, 0.1716], ["C", 0.8333, 0.1667, 0.1716], ["Si", 1.0, 0.5, 0.2114], ["Si", 0.1667, 0.8333, 0.2114], ["Si", 0.0, 0.0, 0.2114], ["Si", 0.1667, 0.3333, 0.2114], ["Si", 0.3333, 0.6667, 0.2114], ["Si", 0.3333, 0.1667, 0.2114], ["Si", 0.5, 0.5, 0.2114], ["Si", 0.6667, 0.8333, 0.2114], ["Si", 0.5, 1.0, 0.2114], ["Si", 0.6667, 0.3333, 0.2114], ["Si", 0.8333, 0.6667, 0.2114], ["Si", 0.8333, 0.1667, 0.2114], ["C", 0.1667, 0.6667, 0.2246], ["C", 0.3333, 0.0, 0.2246], ["C", 0.1667, 0.1667, 0.2246], ["C", 0.3333, 0.5, 0.2246], ["C", 0.5, 0.8333, 0.2246], ["C", 0.5, 0.3333, 0.2246], ["C", 0.6667, 0.6667, 0.2246], ["C", 0.8333, 0.0, 0.2246], ["C", 0.6667, 0.1667, 0.2246], ["C", 0.8333, 0.5, 0.2246], ["C", 0.0, 0.8333, 0.2246], ["C", 0.0, 0.3333, 0.2246], ["H", 0.1667, 0.6667, 0.2471], ["H", 0.3333, 0.0, 0.2471], ["H", 0.1667, 0.1667, 0.2471], ["H", 0.3333, 0.5, 0.2471], ["H", 0.5, 0.8333, 0.2471], ["H", 0.5, 0.3333, 0.2471], ["H", 0.6667, 0.6667, 0.2471], ["H", 0.8333, 0.0, 0.2471], ["H", 0.6667, 0.1667, 0.2471], ["H", 0.8333, 0.5, 0.2471], ["H", 0.0, 0.8333, 0.2471], ["H", 0.0, 0.3333, 0.2471], ["O", 0.1985, 0.0483, 0.9191], ["O", 0.8422, 0.3577, 0.9187], ["Ta", 0.8231, 0.4602, 0.6835], ["O", 0.1588, 0.5121, 0.9197], ["O", 0.3829, 0.6581, 0.7517], ["O", 0.8419, 0.275, 0.8715], ["O", 0.4924, 0.9831, 0.9622], ["O", 0.4296, 0.3637, 0.6511], ["O", 0.2902, 0.8122, 0.7063], ["O", 0.5388, 0.045, 0.8957], ["O", 0.4569, 0.7269, 0.92], ["Ta", 0.3711, 0.0197, 0.7056], ["O", 0.2546, 0.872, 0.8409], ["O", 0.1436, 0.2575, 0.8296], ["Ta", 0.6365, 0.4028, 0.7357], ["O", 0.8708, 0.0219, 0.6967], ["O", 0.8294, 0.6577, 0.6096], ["O", 0.5909, 0.9941, 0.842], ["O", 0.6645, 0.3371, 0.6613], ["Ta", 0.277, 0.7631, 0.7453], ["O", 0.4772, 0.5303, 0.9649], ["O", 0.1518, 0.8307, 0.6105], ["Ta", 0.6219, 0.4853, 0.6368], ["O", 0.7274, 0.9914, 0.9099], ["O", 0.7314, 0.5457, 0.7096], ["O", 0.3203, 0.1504, 0.6103], ["Ta", 0.3653, 0.5226, 0.6338], ["O", 0.0979, 0.5173, 0.8128], ["O", 0.9104, 0.3425, 0.7783], ["Ta", 0.4562, 0.9051, 0.9248], ["O", 0.4714, 0.246, 0.7167], ["Ta", 0.0521, 0.771, 0.8475], ["Ta", 0.9467, 0.5325, 0.7865], ["Ta", 0.7156, 0.0825, 0.8751], ["O", 0.0232, 0.923, 0.828], ["O", 0.9763, 0.6271, 0.9183], ["O", 0.1338, 0.8354, 0.9635], ["Ta", 0.9818, 0.0722, 0.8289], ["O", 0.8286, 0.6391, 0.9659], ["Zn", 0.6534, 0.1824, 0.6321], ["O", 0.3596, 0.6696, 0.8447], ["Ta", 0.9301, 0.187, 0.7614], ["O", 0.9823, 0.2613, 0.7211], ["O", 0.3136, 0.6595, 0.9676], ["Ta", 0.0669, 0.1109, 0.7099], ["O", 0.3232, 0.3765, 0.9194], ["O", 0.0915, 0.6779, 0.7646], ["O", 0.516, 0.0146, 0.6111], ["Ta", 0.211, 0.4695, 0.8329], ["O", 0.0041, 0.5378, 0.611], ["O", 0.9095, 0.8639, 0.9285], ["O", 0.3228, 0.1868, 0.9663], ["O", 0.4958, 0.443, 0.7545], ["Ta", 0.0086, 0.4633, 0.8936], ["Ta", 0.3519, 0.4834, 0.7675], ["O", 0.5588, 0.623, 0.6492], ["O", 0.8864, 0.077, 0.7974], ["Ta", 0.1161, 0.4283, 0.6953], ["O", 0.2537, 0.5133, 0.6656], ["O", 0.7087, 0.0781, 0.6629], ["O", 0.8231, 0.1736, 0.6111], ["O", 0.9942, 0.4929, 0.9687], ["O", 0.0166, 0.1629, 0.9223], ["O", 0.0294, 0.6009, 0.8661], ["Ta", 0.7703, 0.1353, 0.7005], ["O", 0.2707, 0.8426, 0.9167], ["O", 0.2241, 0.3254, 0.7068], ["O", 0.3532, 0.6586, 0.6101], ["Ta", 0.1777, 0.0419, 0.6395], ["O", 0.8345, 0.1459, 0.9655], ["O", 0.5055, 0.4979, 0.6052], ["O", 0.7557, 0.0833, 0.7434], ["O", 0.6827, 0.8289, 0.6091], ["Ta", 0.9923, 0.6812, 0.6351], ["O", 0.8539, 0.0301, 0.8584], ["O", 0.6766, 0.344, 0.9659], ["O", 0.0567, 0.856, 0.6558], ["Ta", 0.1978, 0.2026, 0.9382], ["O", 0.7008, 0.8582, 0.9657], ["Ta", 0.0736, 0.8441, 0.9244], ["O", 0.1866, 0.3524, 0.9661], ["O", 0.8028, 0.6019, 0.6581], ["O", 0.9154, 0.3319, 0.6792], ["O", 0.0227, 0.0445, 0.9678], ["O", 0.0283, 0.0127, 0.6114], ["Zn", 0.3599, 0.2762, 0.686], ["O", 0.3484, 0.9597, 0.7483], ["O", 0.5638, 0.0573, 0.7061], ["O", 0.2128, 0.3656, 0.611], ["Ta", 0.407, 0.8457, 0.8283], ["O", 0.7589, 0.3286, 0.7177], ["O", 0.3395, 0.062, 0.6678], ["Zn", 0.7287, 0.9814, 0.6319], ["O", 0.1362, 0.145, 0.6657], ["O", 0.3774, 0.82, 0.7914], ["Ta", 0.8505, 0.0042, 0.9406], ["O", 0.7666, 0.4773, 0.7679], ["O", 0.9279, 0.6344, 0.8175], ["Ta", 0.8489, 0.4857, 0.9469], ["O", 0.1842, 0.0286, 0.7124], ["O", 0.0359, 0.8384, 0.8817], ["O", 0.0211, 0.0765, 0.7485], ["O", 0.1319, 0.4223, 0.8689], ["O", 0.1624, 0.3471, 0.7664], ["O", 0.6564, 0.3557, 0.6094], ["Ta", 0.3371, 0.5446, 0.9391], ["O", 0.3719, 0.5033, 0.8062], ["O", 0.0177, 0.5881, 0.6688], ["O", 0.1447, 0.558, 0.7217]]}, "structure_after_r2scan": {"lattice_angstrom": [[9.228, 5.328, 0.0], [-9.228, 5.328, 0.0], [0.0, 0.0, 47.646]], "sites_fractional": [["Si", 0.9994, 0.5025, 0.5753], ["Si", 0.1649, 0.8318, 0.5756], ["Si", 0.0011, 0.0005, 0.5771], ["Si", 0.17, 0.3362, 0.5756], ["Si", 0.3363, 0.6701, 0.5743], ["Si", 0.3286, 0.1606, 0.5755], ["Si", 0.4965, 0.4964, 0.5711], ["Si", 0.6677, 0.8329, 0.5763], ["Si", 0.4999, 0.001, 0.5768], ["Si", 0.6629, 0.3352, 0.5747], ["Si", 0.8305, 0.6649, 0.5747], ["Si", 0.8323, 0.1663, 0.5763], ["C", 0.1677, 0.6676, 0.5624], ["C", 0.3312, 0.997, 0.5625], ["C", 0.1658, 0.1672, 0.5629], ["C", 0.3321, 0.5019, 0.5608], ["C", 0.5017, 0.8353, 0.5625], ["C", 0.4945, 0.3277, 0.5611], ["C", 0.6655, 0.665, 0.5616], ["C", 0.8353, 0.0007, 0.5627], ["C", 0.6665, 0.1689, 0.5628], ["C", 0.8322, 0.4996, 0.5617], ["C", 0.9988, 0.833, 0.5628], ["C", 0.001, 0.3349, 0.5636], ["Si", 0.1671, 0.6673, 0.5225], ["Si", 0.3328, 0.9991, 0.5227], ["Si", 0.166, 0.1665, 0.5228], ["Si", 0.3327, 0.5004, 0.5217], ["Si", 0.5005, 0.834, 0.5228], ["Si", 0.4986, 0.3312, 0.5219], ["Si", 0.6671, 0.667, 0.5221], ["Si", 0.8339, 0.0002, 0.523], ["Si", 0.6666, 0.167, 0.5229], ["Si", 0.8331, 0.4996, 0.5223], ["Si", 0.9996, 0.8336, 0.5227], ["Si", 0.0001, 0.3334, 0.523], ["C", 0.1667, 0.5, 0.5092], ["C", 0.3333, 0.8333, 0.5092], ["C", 0.1667, 1.0, 0.5092], ["C", 0.3333, 0.3333, 0.5092], ["C", 0.5, 0.6667, 0.5092], ["C", 0.5, 0.1667, 0.5092], ["C", 0.6667, 0.5, 0.5092], ["C", 0.8333, 0.8333, 0.5092], ["C", 0.6667, 1.0, 0.5092], ["C", 0.8333, 0.3333, 0.5092], ["C", 0.0, 0.6667, 0.5092], ["C", 0.0, 0.1667, 0.5092], ["Si", 0.1667, 0.5, 0.4695], ["Si", 0.3333, 0.8333, 0.4695], ["Si", 0.1667, 1.0, 0.4695], ["Si", 0.3333, 0.3333, 0.4695], ["Si", 0.5, 0.6667, 0.4695], ["Si", 0.5, 0.1667, 0.4695], ["Si", 0.6667, 0.5, 0.4695], ["Si", 0.8333, 0.8333, 0.4695], ["Si", 0.6667, 1.0, 0.4695], ["Si", 0.8333, 0.3333, 0.4695], ["Si", 0.0, 0.6667, 0.4695], ["Si", 0.0, 0.1667, 0.4695], ["C", 0.1667, 0.6667, 0.4562], ["C", 0.3333, 0.0, 0.4562], ["C", 0.1667, 0.1667, 0.4562], ["C", 0.3333, 0.5, 0.4562], ["C", 0.5, 0.8333, 0.4562], ["C", 0.5, 0.3333, 0.4562], ["C", 0.6667, 0.6667, 0.4562], ["C", 0.8333, 0.0, 0.4562], ["C", 0.6667, 0.1667, 0.4562], ["C", 0.8333, 0.5, 0.4562], ["C", 0.0, 0.8333, 0.4562], ["C", 0.0, 0.3333, 0.4562], ["Si", 0.1667, 0.6667, 0.4166], ["Si", 0.3333, 0.0, 0.4166], ["Si", 0.1667, 0.1667, 0.4166], ["Si", 0.3333, 0.5, 0.4166], ["Si", 0.5, 0.8333, 0.4166], ["Si", 0.5, 0.3333, 0.4166], ["Si", 0.6667, 0.6667, 0.4166], ["Si", 0.8333, 0.0, 0.4166], ["Si", 0.6667, 0.1667, 0.4166], ["Si", 0.8333, 0.5, 0.4166], ["Si", 0.0, 0.8333, 0.4166], ["Si", 0.0, 0.3333, 0.4166], ["C", 1.0, 0.5, 0.4035], ["C", 0.1667, 0.8333, 0.4035], ["C", 0.0, 0.0, 0.4035], ["C", 0.1667, 0.3333, 0.4035], ["C", 0.3333, 0.6667, 0.4035], ["C", 0.3333, 0.1667, 0.4035], ["C", 0.5, 0.5, 0.4035], ["C", 0.6667, 0.8333, 0.4035], ["C", 0.5, 1.0, 0.4035], ["C", 0.6667, 0.3333, 0.4035], ["C", 0.8333, 0.6667, 0.4035], ["C", 0.8333, 0.1667, 0.4035], ["Si", 1.0, 0.5, 0.3638], ["Si", 0.1667, 0.8333, 0.3638], ["Si", 0.0, 0.0, 0.3638], ["Si", 0.1667, 0.3333, 0.3638], ["Si", 0.3333, 0.6667, 0.3638], ["Si", 0.3333, 0.1667, 0.3638], ["Si", 0.5, 0.5, 0.3638], ["Si", 0.6667, 0.8333, 0.3638], ["Si", 0.5, 1.0, 0.3638], ["Si", 0.6667, 0.3333, 0.3638], ["Si", 0.8333, 0.6667, 0.3638], ["Si", 0.8333, 0.1667, 0.3638], ["C", 0.1667, 0.6667, 0.3505], ["C", 0.3333, 0.0, 0.3505], ["C", 0.1667, 0.1667, 0.3505], ["C", 0.3333, 0.5, 0.3505], ["C", 0.5, 0.8333, 0.3505], ["C", 0.5, 0.3333, 0.3505], ["C", 0.6667, 0.6667, 0.3505], ["C", 0.8333, 0.0, 0.3505], ["C", 0.6667, 0.1667, 0.3505], ["C", 0.8333, 0.5, 0.3505], ["C", 0.0, 0.8333, 0.3505], ["C", 0.0, 0.3333, 0.3505], ["H", 0.1667, 0.6667, 0.3281], ["H", 0.3333, 0.0, 0.3281], ["H", 0.1667, 0.1667, 0.3281], ["H", 0.3333, 0.5, 0.3281], ["H", 0.5, 0.8333, 0.3281], ["H", 0.5, 0.3333, 0.3281], ["H", 0.6667, 0.6667, 0.3281], ["H", 0.8333, 0.0, 0.3281], ["H", 0.6667, 0.1667, 0.3281], ["H", 0.8333, 0.5, 0.3281], ["H", 0.0, 0.8333, 0.3281], ["H", 0.0, 0.3333, 0.3281], ["Si", 0.9994, 0.4989, 0.0023], ["Si", 0.1585, 0.8338, 0.9977], ["Si", 0.004, 0.0072, 0.0017], ["Si", 0.1693, 0.3365, 0.0005], ["Si", 0.3312, 0.668, 0.0003], ["Si", 0.3322, 0.1694, 0.9999], ["Si", 0.4973, 0.5046, 0.9993], ["Si", 0.6718, 0.8355, 0.9998], ["Si", 0.4969, 0.9955, 0.9976], ["Si", 0.6643, 0.3321, 0.0001], ["Si", 0.8294, 0.6608, 0.0002], ["Si", 0.8322, 0.1629, 0.9992], ["C", 0.1653, 0.6703, 0.0125], ["C", 0.3312, 0.9989, 0.011], ["C", 0.1695, 0.1709, 0.0144], ["C", 0.3321, 0.5029, 0.0138], ["C", 0.5012, 0.8336, 0.0121], ["C", 0.4996, 0.3365, 0.0122], ["C", 0.6657, 0.6666, 0.0127], ["C", 0.8346, 0.0011, 0.0141], ["C", 0.6635, 0.1634, 0.0115], ["C", 0.8318, 0.4969, 0.0145], ["C", 0.9961, 0.8337, 0.0125], ["C", 0.9993, 0.3311, 0.0129], ["Si", 0.1666, 0.668, 0.0526], ["Si", 0.3328, 0.9994, 0.0519], ["Si", 0.1673, 0.1678, 0.0533], ["Si", 0.3332, 0.5005, 0.053], ["Si", 0.5004, 0.8335, 0.0523], ["Si", 0.4999, 0.3342, 0.0524], ["Si", 0.6664, 0.6666, 0.0526], ["Si", 0.8334, 0.0001, 0.0531], ["Si", 0.6658, 0.1655, 0.0521], ["Si", 0.8327, 0.4992, 0.0534], ["Si", 0.9992, 0.8331, 0.0525], ["Si", 0.9996, 0.3322, 0.0528], ["C", 0.1667, 0.5, 0.0659], ["C", 0.3333, 0.8333, 0.0659], ["C", 0.1667, 1.0, 0.0659], ["C", 0.3333, 0.3333, 0.0659], ["C", 0.5, 0.6667, 0.0659], ["C", 0.5, 0.1667, 0.0659], ["C", 0.6667, 0.5, 0.0659], ["C", 0.8333, 0.8333, 0.0659], ["C", 0.6667, 1.0, 0.0659], ["C", 0.8333, 0.3333, 0.0659], ["C", 0.0, 0.6667, 0.0659], ["C", 0.0, 0.1667, 0.0659], ["Si", 0.1667, 0.5, 0.1057], ["Si", 0.3333, 0.8333, 0.1057], ["Si", 0.1667, 1.0, 0.1057], ["Si", 0.3333, 0.3333, 0.1057], ["Si", 0.5, 0.6667, 0.1057], ["Si", 0.5, 0.1667, 0.1057], ["Si", 0.6667, 0.5, 0.1057], ["Si", 0.8333, 0.8333, 0.1057], ["Si", 0.6667, 1.0, 0.1057], ["Si", 0.8333, 0.3333, 0.1057], ["Si", 0.0, 0.6667, 0.1057], ["Si", 0.0, 0.1667, 0.1057], ["C", 0.1667, 0.6667, 0.1189], ["C", 0.3333, 0.0, 0.1189], ["C", 0.1667, 0.1667, 0.1189], ["C", 0.3333, 0.5, 0.1189], ["C", 0.5, 0.8333, 0.1189], ["C", 0.5, 0.3333, 0.1189], ["C", 0.6667, 0.6667, 0.1189], ["C", 0.8333, 0.0, 0.1189], ["C", 0.6667, 0.1667, 0.1189], ["C", 0.8333, 0.5, 0.1189], ["C", 0.0, 0.8333, 0.1189], ["C", 0.0, 0.3333, 0.1189], ["Si", 0.1667, 0.6667, 0.1585], ["Si", 0.3333, 0.0, 0.1585], ["Si", 0.1667, 0.1667, 0.1585], ["Si", 0.3333, 0.5, 0.1585], ["Si", 0.5, 0.8333, 0.1585], ["Si", 0.5, 0.3333, 0.1585], ["Si", 0.6667, 0.6667, 0.1585], ["Si", 0.8333, 0.0, 0.1585], ["Si", 0.6667, 0.1667, 0.1585], ["Si", 0.8333, 0.5, 0.1585], ["Si", 0.0, 0.8333, 0.1585], ["Si", 0.0, 0.3333, 0.1585], ["C", 1.0, 0.5, 0.1716], ["C", 0.1667, 0.8333, 0.1716], ["C", 0.0, 0.0, 0.1716], ["C", 0.1667, 0.3333, 0.1716], ["C", 0.3333, 0.6667, 0.1716], ["C", 0.3333, 0.1667, 0.1716], ["C", 0.5, 0.5, 0.1716], ["C", 0.6667, 0.8333, 0.1716], ["C", 0.5, 1.0, 0.1716], ["C", 0.6667, 0.3333, 0.1716], ["C", 0.8333, 0.6667, 0.1716], ["C", 0.8333, 0.1667, 0.1716], ["Si", 1.0, 0.5, 0.2114], ["Si", 0.1667, 0.8333, 0.2114], ["Si", 0.0, 0.0, 0.2114], ["Si", 0.1667, 0.3333, 0.2114], ["Si", 0.3333, 0.6667, 0.2114], ["Si", 0.3333, 0.1667, 0.2114], ["Si", 0.5, 0.5, 0.2114], ["Si", 0.6667, 0.8333, 0.2114], ["Si", 0.5, 1.0, 0.2114], ["Si", 0.6667, 0.3333, 0.2114], ["Si", 0.8333, 0.6667, 0.2114], ["Si", 0.8333, 0.1667, 0.2114], ["C", 0.1667, 0.6667, 0.2246], ["C", 0.3333, 0.0, 0.2246], ["C", 0.1667, 0.1667, 0.2246], ["C", 0.3333, 0.5, 0.2246], ["C", 0.5, 0.8333, 0.2246], ["C", 0.5, 0.3333, 0.2246], ["C", 0.6667, 0.6667, 0.2246], ["C", 0.8333, 0.0, 0.2246], ["C", 0.6667, 0.1667, 0.2246], ["C", 0.8333, 0.5, 0.2246], ["C", 0.0, 0.8333, 0.2246], ["C", 0.0, 0.3333, 0.2246], ["H", 0.1667, 0.6667, 0.2471], ["H", 0.3333, 0.0, 0.2471], ["H", 0.1667, 0.1667, 0.2471], ["H", 0.3333, 0.5, 0.2471], ["H", 0.5, 0.8333, 0.2471], ["H", 0.5, 0.3333, 0.2471], ["H", 0.6667, 0.6667, 0.2471], ["H", 0.8333, 0.0, 0.2471], ["H", 0.6667, 0.1667, 0.2471], ["H", 0.8333, 0.5, 0.2471], ["H", 0.0, 0.8333, 0.2471], ["H", 0.0, 0.3333, 0.2471], ["O", 0.1936, 0.0387, 0.9169], ["O", 0.8509, 0.3475, 0.9187], ["Ta", 0.8213, 0.4043, 0.6814], ["O", 0.1594, 0.4829, 0.9183], ["O", 0.3749, 0.5837, 0.7506], ["O", 0.8233, 0.2079, 0.8727], ["O", 0.4876, 0.9743, 0.9626], ["O", 0.4665, 0.3226, 0.6567], ["O", 0.2905, 0.7468, 0.7059], ["O", 0.5259, 0.9888, 0.8971], ["O", 0.4524, 0.6978, 0.9182], ["Ta", 0.3706, 0.9525, 0.7042], ["O", 0.2327, 0.784, 0.8389], ["O", 0.1277, 0.1731, 0.8277], ["Ta", 0.6361, 0.3329, 0.7348], ["O", 0.8801, 0.9635, 0.6955], ["O", 0.825, 0.6527, 0.6099], ["O", 0.564, 0.9185, 0.8423], ["O", 0.6892, 0.2683, 0.6594], ["Ta", 0.2759, 0.6965, 0.7458], ["O", 0.4807, 0.5209, 0.9652], ["O", 0.148, 0.8243, 0.611], ["Ta", 0.605, 0.466, 0.6361], ["O", 0.731, 0.9521, 0.9091], ["O", 0.7147, 0.4728, 0.7082], ["O", 0.3077, 0.136, 0.6101], ["Ta", 0.3461, 0.5207, 0.6315], ["O", 0.0948, 0.4389, 0.8118], ["O", 0.9007, 0.2696, 0.7777], ["Ta", 0.4369, 0.8645, 0.9282], ["O", 0.4707, 0.1735, 0.7156], ["Ta", 0.0387, 0.7007, 0.8494], ["Ta", 0.9435, 0.4628, 0.7866], ["Ta", 0.6947, 0.0165, 0.8748], ["O", 0.9896, 0.8314, 0.8279], ["O", 0.9334, 0.6258, 0.9191], ["O", 0.1321, 0.8324, 0.9634], ["Ta", 0.9613, 0.9905, 0.8281], ["O", 0.8225, 0.6288, 0.9668], ["Zn", 0.6546, 0.1117, 0.6333], ["O", 0.3534, 0.5892, 0.843], ["Ta", 0.9212, 0.114, 0.761], ["O", 0.9815, 0.196, 0.7205], ["O", 0.3253, 0.6643, 0.9655], ["Ta", 0.0697, 0.0508, 0.7098], ["O", 0.3278, 0.3593, 0.9197], ["O", 0.0928, 0.6156, 0.7662], ["O", 0.4956, 0.0053, 0.6103], ["Ta", 0.206, 0.3876, 0.8314], ["O", 0.0005, 0.5281, 0.6094], ["O", 0.9163, 0.8668, 0.9281], ["O", 0.3196, 0.1773, 0.966], ["O", 0.4866, 0.366, 0.7528], ["Ta", 0.006, 0.3846, 0.8935], ["Ta", 0.3424, 0.4056, 0.7657], ["O", 0.5277, 0.5901, 0.65], ["O", 0.8711, 0.9966, 0.7956], ["Ta", 0.1219, 0.3716, 0.6972], ["O", 0.2394, 0.4681, 0.6658], ["O", 0.7429, 0.0286, 0.6608], ["O", 0.83, 0.1607, 0.6103], ["O", 0.9945, 0.4939, 0.9676], ["O", 0.0139, 0.1669, 0.9216], ["O", 0.0138, 0.5333, 0.8712], ["Ta", 0.7766, 0.0804, 0.6984], ["O", 0.2551, 0.81, 0.9185], ["O", 0.2325, 0.2744, 0.7103], ["O", 0.3404, 0.6625, 0.6099], ["Ta", 0.1915, 0.005, 0.6395], ["O", 0.8326, 0.1414, 0.9652], ["O", 0.4794, 0.4804, 0.6057], ["O", 0.7523, 0.0149, 0.7409], ["O", 0.6756, 0.8282, 0.6096], ["Ta", 0.9748, 0.6539, 0.6352], ["O", 0.8317, 0.9644, 0.8561], ["O", 0.6718, 0.3364, 0.9655], ["O", 0.0322, 0.8282, 0.655], ["Ta", 0.1941, 0.1857, 0.9378], ["O", 0.6987, 0.8525, 0.9656], ["Ta", 0.0694, 0.8279, 0.9243], ["O", 0.1886, 0.3488, 0.9657], ["O", 0.7835, 0.5472, 0.6572], ["O", 0.9319, 0.2899, 0.6797], ["O", 0.0235, 0.0425, 0.9675], ["O", 0.0116, 0.0008, 0.6122], ["Zn", 0.3655, 0.232, 0.6888], ["O", 0.3567, 0.8973, 0.7466], ["O", 0.5654, 0.9943, 0.7006], ["O", 0.1999, 0.3606, 0.6101], ["Ta", 0.3912, 0.7641, 0.8273], ["O", 0.7586, 0.2645, 0.7161], ["O", 0.3289, 0.9913, 0.6653], ["Zn", 0.8312, 0.9865, 0.6287], ["O", 0.1555, 0.1119, 0.6668], ["O", 0.3731, 0.7483, 0.7898], ["Ta", 0.8511, 0.9985, 0.9413], ["O", 0.7693, 0.4155, 0.7665], ["O", 0.9218, 0.5514, 0.8189], ["Ta", 0.8433, 0.4767, 0.946], ["O", 0.1881, 0.9676, 0.7112], ["O", 0.0546, 0.8058, 0.8808], ["O", 0.0161, 0.007, 0.7478], ["O", 0.1234, 0.3432, 0.8672], ["O", 0.1502, 0.2733, 0.7659], ["O", 0.6479, 0.3568, 0.6087], ["Ta", 0.3393, 0.5236, 0.9396], ["O", 0.3656, 0.4219, 0.8043], ["O", 0.0062, 0.5534, 0.6663], ["O", 0.135, 0.4998, 0.7229]]}, "definitions": "The barrier for holes is the channel's valence edge less the insulator's, and that for electrons is the insulator's conduction edge less the channel's. By our own rule, the glass's valence edge passes over one filled level for every 20 anions, which in oxides usually puts it 0.2 to 0.7 eV under the highest, and with nitrogen can put it further. Its conduction edge passes over up to as many empty levels that are spread over fewer than ten atoms.", "run_times": ["r²SCAN and HSE06 on the channel's crystal (8 atoms): 8 s on 16 vCPUs (Intel Xeon).", "melt, quench and vibrations of the glass with PET-MAD, 6 runs (97 atoms): 1,126 to 2,137 s each on 4 vCPUs (AMD EPYC, Intel Xeon).", "r²SCAN relaxation of the glass in the DFT code, 6 runs (97 atoms): 200 to 840 s each on 16 vCPUs (Intel Xeon).", "levels of the glass in the DFT code, once with HSE06 and twice with dielectric-dependent PBE0, 6 runs (97 atoms): 305 to 624 s each on 16 vCPUs (Intel Xeon).", "melt and quench of the insulator on the channel with PET-MAD, 10 runs (277 atoms): 1,338 to 4,144 s each on 16 vCPUs (AMD EPYC).", "r²SCAN relaxation of the stack in the DFT code, 10 runs (373 atoms): 227 to 545 s each on 16 vCPUs (Intel Xeon)."]}